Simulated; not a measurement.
{"formula": "Ni2AlSi3", "space_group": "C222_1", "property": "relaxed structure and formation energy", "method": {"name": "r²SCAN", "program": "dft", "known_error": "On alloys and other crystals with few anions or none in our tests, it missed measured formation enthalpies by 0.05 eV per atom and volumes by 1.5% on average. Its competing phases and elements may have used any of our builds. Put on one zero, their energies agreed within 0.13 meV per atom in nine of ten, but about one magnetic run in fifty ended in another state."}, "notes": ["A learned potential took the relaxation's first steps, and DFT finished it. No distortion of lower symmetry was looked for, except any that an order of spins or orbitals brings, so the crystal may be unstable against one.", "The hull is built from a list of measured and predicted phases of these elements, in the same method. Most of those were relaxed by a learned potential and then loosely by DFT, which in a few left the potential's cell as it was.", "In our tests the cohesive energies of 22 transition metals missed by 0.4 eV per atom on average, and a compound carries its elements' errors in proportion.", "The states at the Fermi level are averaged over about 0.1 eV.", "A label such as Ni1 counts that element's sites, in the structure's order.", "The formation energy is relative to ferromagnetic fcc Ni, fcc Al and diamond Si."], "values": {"formation_energy_eV_per_atom": -0.419, "energy_above_hull_meV_per_atom": 59, "cohesive_energy_eV_per_atom": 4.9, "band_gap_eV": 0.0, "states_at_fermi_level_per_eV_per_atom": 0.16, "unenhanced_sommerfeld_coefficient_mJ_per_K2_per_mol_of_atoms": 0.38, "density_g_per_cm3": 4.9, "volume_Å3_per_atom": 12.92, "magnetic_order": "none", "dimensions_of_bonding": 3, "is_polar": false, "nearest_neighbours_Å": {"Ni–Al": 2.37, "Ni–Si": 2.37}, "neighbours": {"Ni1": "2 Al at 2.37 Å, 6 Si (4 at 2.39 and 2 at 2.40 Å) and 1 Ni at 2.40 Å", "Ni2": "6 Si (2 at 2.37, 2 at 2.38 and 2 at 2.40 Å), 2 Al at 2.39 Å and 1 Ni at 2.40 Å", "Al": "4 Ni (2 at 2.37 and 2 at 2.39 Å) and 6 Si at 2.70 to 2.74 Å", "Si1": "4 Ni (2 at 2.37 and 2 at 2.40 Å), 2 Si at 2.68 Å and 4 Al (1 at 2.72, 2 at 2.73 and 1 at 2.74 Å)", "Si2": "4 Ni (1 at 2.38, 2 at 2.39 and 1 at 2.40 Å), 2 Si at 2.39 and 2.68 Å and 1 Al at 2.70 Å"}, "shortest_distances_of_other_pairs_Å": {"Al–Al": 3.84}, "lowest_mixture_of_other_formulas": [{"formula": "Ni4Al3Si5", "space_group": "P-43m", "share_of_atoms": 0.667, "formation_energy_eV_per_atom": -0.512, "structure_is_from": "our own calculations"}, {"formula": "NiSi2", "space_group": "Fm-3m", "share_of_atoms": 0.333, "formation_energy_eV_per_atom": -0.351, "structure_is_from": "the Materials Project"}], "energy_above_that_mixture_meV_per_atom": 39}, "structure": {"cell": {"a": 5.465, "b": 10.385, "c": 5.462}, "sites": [["Ni", "4b", 0, 0.1344, 0.25], ["Ni", "4b", 0, 0.3659, 0.25], ["Al", "4a", 0.247, 0, 0], ["Si", "4a", 0.7449, 0, 0], ["Si", "8c", 0.1544, 0.2508, 0.9053]], "relaxed_in": "r²SCAN", "before_relaxation": {"source": "a calculated one, made by putting other elements into a structure from the Materials Project or the Crystallography Open Database and relaxing it with the learned potential PET-OMat", "space_group": "C222_1", "cell": {"a": 5.504, "b": 10.453, "c": 5.503}, "sites": [["Ni", "4b", 0, 0.135, 0.25], ["Ni", "4b", 0, 0.3651, 0.25], ["Al", "4a", 0.2479, 0, 0], ["Si", "4a", 0.7457, 0, 0], ["Si", "8c", 0.1534, 0.2527, 0.9042]]}}, "notes_on_the_results": {"notes": ["The crystal lies 59 meV per atom above another structure of this formula, one from our own calculations in space group P-4m2. That structure has a formation energy of −0.478 eV per atom and 13.2 Å³ per atom, and is listed with 6 atoms in its primitive cell. On its own mesh of k-points, that structure's gap is zero in r²SCAN.", "No lower state came from starting with parallel spins."]}, "run_times": {"relaxation_and_ground_state": ["r²SCAN single point, 5 runs (12 atoms): from 17 s (200 k-points, spin-polarised, light settings) to 35 s (640 k-points) on 4 vCPUs (Intel Xeon), summing to 1.9 min.", "r²SCAN relaxation (12 atoms, 300 k-points, 5 steps): 16 s on 4 vCPUs (AMD EPYC 9R45).", "r²SCAN single point with band energies (12 atoms, 300 k-points, bands at 254 k-points): 33 s on 4 vCPUs (Intel Xeon 6975P-C).", "Together these used 11 vCPU-minutes."]}}